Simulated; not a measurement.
{"formula": "Mg3Rh2Ag2", "space_group": "Cmmm", "property": "Bader charges", "method": {"name": "r²SCAN, with Bader's analysis of the density", "program": "our DFT code", "known_error": "In our tests on over 100 crystals, our DFT code's and VASP's mean charges of an element differed by 0.01 e in the median, and by about 0.3 e at most, in perchlorates, where our DFT code's match a calculation with all the electrons."}, "notes": ["A Bader charge is not an oxidation state: in a salt it's usually smaller, and in an alloy it also counts how the atoms share the space.", "Our own script averages the atoms' charges, and gives any maximum of the density on a bond between two like atoms of a non-metal or metalloid to those atoms.", "Electrons between the atoms, as in an electride, count as an atom's unless the density has a maximum there."], "structure": {"cell": {"a": 3.143, "b": 23.448, "c": 3.128}, "sites": [["Mg", "2a", 0, 0, 0], ["Mg", "4i", 0, 0.1264, 0], ["Rh", "4j", 0, 0.4341, 0.5], ["Ag", "4j", 0, 0.2989, 0.5]], "relaxed_in": "r²SCAN", "starting_structure": "a calculated one from the Alexandria database"}, "values": {"mean_charges_e": {"Mg": 1.58, "Rh": -1.79, "Ag": -0.57}, "mean_basin_volumes_Å3": {"Mg": 5.4, "Rh": 25.6, "Ag": 23.9}}, "ground_state": {"method": "r²SCAN", "program": "our DFT code", "energy_above_hull_meV_per_atom": 63, "magnetic_order": "none"}, "run_times": {"this_property": ["Our DFT code, r²SCAN single point with Bader charges (7 atoms, 960 k-points): 27 s on 4 vCPUs (AMD EPYC)."]}}